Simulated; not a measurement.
{"formula": "Fe2SiO4", "space_group": "R-3", "property": "lattice thermal conductivity", "of": {"temperature_K": 300}, "method": {"name": "the phonons' Boltzmann equation with three-phonon, four-phonon and isotope scattering but none by spins, and wave-like tunnelling between branches, on forces from r²SCAN+U", "program": "The DFT code, phono3py 4.13 and FourPhonon 1.3, with our own scripts for the force constants and the isotopes' scattering", "known_error": "In our test of r²SCAN near 300 K on 44 crystals that are bonded in three dimensions, it lay typically 13% above single crystals' measured values and 50% above polycrystals', and one in ten was off by a factor of 2. None of those was a metal or a magnet, or held hydrogen. Our tests used an earlier version of our scripts."}, "notes": ["The conductivity is a mean over directions, for the perfect lattice as it is at 0 K, whether or not that survives to this temperature.", "The force constants were fitted to the forces in 50 randomly displaced supercells, with Born charges found by perturbation theory with PBEsol+U, on the crystal as relaxed in that, with a U of 3.5 eV on Fe.", "The strongest bonds set the cubic forces' share, which says little of a loosely held atom.", "The carriers' medians are weighted by the heat that each mode carries, and that of the free path needn't be the product of the other two. These medians follow whichever modes still carry the heat, so more scattering can raise them.", "Branches are counted from the lowest at each wavevector.", "The phonons' mesh has 729 wavevectors, and a listed mode's share of the heat is that of all its equivalent wavevectors together. The modes nearest Γ also stand for the longer waves that the mesh misses, so their shares, and those of the lowest frequencies, depend on the mesh.", "Tunnelling between branches is in the conductivity, and is left out of the shares of the heat and of the medians.", "An element's sites are numbered in the order in which the structure lists them.", "The heat capacity and the diffusivity too are the vibrations' alone.", "Wavevectors q are in the reciprocal axes of the conventional cell.", "The remaining notes are on the crystal's structure and ground state.", "The measured crystal that matches it was made under high pressure, and may be only metastable at normal pressure.", "A real form can lie above another if it is made at high pressure or temperature. DFT can also misrank two forms, as r²SCAN puts rutile above anatase, and hcp Co above bcc.", "In our tests on oxides, the gap in r²SCAN with a U missed measured ones by 0.5 eV on average, and was about as often too wide as too narrow.", "r²SCAN+U can choose the wrong magnetic order, or give one to a crystal that really has none.", "With a U, an order of the d orbitals can distort a crystal far more than it really does."], "caution": "Some of these results are doubtful; see the notes after them.", "structure": {"cell": {"a": 5.819, "c": 14.362}, "sites": [["Fe", "3a", 0, 0, 0], ["Fe", "9d", 0.5, 0, 0.5], ["Si", "6c", 0, 0, 0.375], ["O", "6c", 0, 0, 0.2604], ["O", "18f", 0.0243, 0.5063, 0.2529]], "relaxed_in": "r²SCAN+U (U = 2.5 eV on Fe)", "starting_structure": "a measured one from the Crystallography Open Database"}, "values": {"conductivity_W_per_m_K": 9.6, "conductivity_by_axis_W_per_m_K": {"a": 9.5, "b": 9.5, "c": 9.8}, "isotopically_pure_conductivity_W_per_m_K": 9.6, "conductivity_in_100_nm_grains_W_per_m_K": 6.9, "frequency_below_which_heat_is_carried_in_100_nm_grains_cm-1": {"50%": 118, "90%": 291}, "percent_of_heat_by_the_lowest_three_branches_in_100_nm_grains": 66, "lattice_thermal_diffusivity_mm2_per_s": 3.2, "isochoric_heat_capacity_MJ_per_m3_K": 2.98, "heat_carriers": {"median_free_path_nm": 28, "median_speed_km_per_s": 3.7, "median_lifetime_ps": 6.4, "percent_of_heat_capacity_that_carries_half_the_heat": 1.3}, "frequency_below_which_heat_is_carried_cm-1": {"50%": 100, "90%": 256}, "percent_of_heat_by_frequency_cm-1": {"0 to 50": 11, "50 to 100": 39, "100 to 150": 26, "150 to 200": 9, "200 to 250": 4, "250 to 300": 4, "300 to 350": 2, "over 350": 4}, "percent_of_heat_by_branch": {"1": 23, "2": 27, "3": 25, "4": 2, "5": 2, "6": 2, "7 to 42": 19}, "modes_that_carry_the_most_heat": [{"branch": 3, "at": "q = (1/9, 0, 0)", "equivalent_wavevectors": 6, "frequency_cm-1": 57, "speed_km_per_s": 7.6, "lifetime_ps": 28, "percent_of_heat": 7.1}, {"branch": 3, "at": "q = (0, 0, 1/3)", "equivalent_wavevectors": 2, "frequency_cm-1": 61, "speed_km_per_s": 7.8, "lifetime_ps": 32, "percent_of_heat": 3.5}, {"branch": 3, "at": "q = (1/9, 0, 1/3)", "equivalent_wavevectors": 6, "frequency_cm-1": 83, "speed_km_per_s": 7.4, "lifetime_ps": 14, "percent_of_heat": 3.2}, {"branch": 1, "at": "q = (1/9, 0, 0)", "equivalent_wavevectors": 6, "frequency_cm-1": 28, "speed_km_per_s": 3.8, "lifetime_ps": 34, "percent_of_heat": 2.2}, {"branch": 2, "at": "q = (1/9, 0, 0)", "equivalent_wavevectors": 6, "frequency_cm-1": 29, "speed_km_per_s": 4.0, "lifetime_ps": 30, "percent_of_heat": 2.1}, {"branch": 3, "at": "q = (0, 1/9, 1/3)", "equivalent_wavevectors": 6, "frequency_cm-1": 83, "speed_km_per_s": 7.5, "lifetime_ps": 8.8, "percent_of_heat": 2.0}, {"branch": 3, "at": "q = (1/9, 1/9, 0)", "equivalent_wavevectors": 6, "frequency_cm-1": 96, "speed_km_per_s": 7.0, "lifetime_ps": 9.8, "percent_of_heat": 1.7}, {"branch": 2, "at": "q = (1/9, 0, 1/3)", "equivalent_wavevectors": 6, "frequency_cm-1": 43, "speed_km_per_s": 4.0, "lifetime_ps": 24, "percent_of_heat": 1.6}], "heat_capacity_weighted_anharmonic_linewidth_percent_of_frequency": 1.6, "cubic_forces_at_classical_thermal_displacements_percent_of_harmonic": 15, "four_phonon_percent_of_heat_carrying_phonons_scattering": 4, "tunnelling_percent_of_conductivity": 6}, "measured": ["Measured on Fe2SiO4 (fayalite, Pnma): thermal conductivity 3.16 W/(m K).", "Measured on Fe2SiO4 (Pnma): thermal conductivity 3 W/(m K) (polycrystal, 94% dense, 295 K, quoted from Takeda et al.).", "Measured on Fe2SiO4 (fayalite, Pnma): thermal conductivity 3 W/(m K) (293 K).", "Measured on Fe2SiO4 (fayalite, Pnma): thermal conductivity 3.16 W/(m K) (293 K)."], "ground_state": {"method": "r²SCAN+U", "program": "dft", "energy_above_hull_meV_per_atom": 16, "magnetic_order": "antiferromagnetic"}, "notes_on_the_results": {"notes": ["Those differ slightly, which adds to the error of any difference between the runs, and can by itself fail a check.", "The isotopes' scattering is by Tamura's formula, with each atom's density of modes from our own sum over 23,809 wavevectors, in place of phono3py's widths.", "The forces are those of the antiferromagnetic state that was calculated, at 0 K. Its spins or orbitals then have less symmetry than the crystal, so the fit averages the force constants over their domains, and misses the harmonic forces by 3.5%. Heat that the spins carry is left out, and so is their scattering of phonons. That scattering would lower the lattice's part, above all where the spins are disordered. In our test at 300 K, MnF₂, MnO and MnTe, and NiO and Fe₂O₃ with a U, came out at 0.7 to 1.4 times their measured conductivities, but Cr₂O₃ at 3.4 times.", "The conductivity along c may not be converged, since the mesh of phonons has no more wavevectors along c than the coarser one that checks it.", "The conductivity would be 4% higher without four-phonon scattering, and 1% higher in the relaxation-time approximation.", "Our own correction for the longest sound waves, which phono3py's mesh samples poorly, gives 11% of the conductivity.", "The grains' walls are taken to scatter every phonon. The conductivity in grains includes 0.57 W/(m K) of tunnelling, which was calculated again with the walls' scattering added to the modes' widths.", "Tunnelling isn't calculated again for the mean values without four-phonon scattering and with one isotope of each element, but is held at 0.57 W/(m K).", "By the fitted force constants, the lowest optical mode at Γ is 143 cm⁻¹, moving the atoms mostly perpendicular to c, with 95% of its kinetic energy on Fe (95% on Fe2); and the lowest mode of the waves that double the cell, at q = (1/2, 0, 1/2), is 121 cm⁻¹, moving the atoms mostly along c, with 53% of its kinetic energy on Fe (53% on Fe2), 31% on O (21% on O2 and 10% on O1) and 16% on Si. A mode can be low because its atoms are heavy, so these shares needn't show which atom is held most loosely.", "A separate calculation of its harmonic spectrum, by frozen waves, found no imaginary mode at its own wavevectors.", "The remaining notes are on the crystal's structure and ground state.", "The crystal's structure is within 0.1 Å of space group Fd-3m.", "The crystal's relaxation began in space group Fd-3m with 14 atoms in the primitive cell, and didn't keep that symmetry.", "The crystal lies 16 meV per atom above another structure of this formula, a measured one (COD 9000469) in space group Pnma.", "The lowest calculated mixture of competing phases rests on the fitted energy of Fe, with which that metal's compounds are usually off by 0.1 eV for each of its atoms, and seldom by over 0.3. Alloys and other metal-rich compounds of Fe are left out in r²SCAN+U, and one of them might lower the mixture."]}, "run_times": {"this_property": ["Drawing of randomly displaced supercells: 2 s on 4 vCPUs (AMD EPYC).", "r²SCAN+U single point, 53 runs (spin-polarised): from 52 s (140 atoms, 2 k-points) to 8.9 min (140 atoms, 6 k-points) on 16 vCPUs (AMD EPYC), summing to 2.4 h.", "r²SCAN+U single point, with its SCF unconverged (140 atoms, 6 k-points, spin-polarised): 41 min on 16 vCPUs (AMD EPYC).", "r²SCAN+U single point (140 atoms, 6 k-points, spin-polarised): 28 min on 32 vCPUs (AMD EPYC).", "PBEsol+U single point, 2 runs (28 atoms, 32 k-points, spin-polarised): 20 s each on 4 vCPUs (AMD EPYC).", "PBEsol+U search for the lowest filling of the orbitals (28 atoms, 16 k-points, spin-polarised, light settings): 1.8 min on 4 vCPUs (AMD EPYC).", "PBEsol+U relaxation, 2 runs (28 atoms, spin-polarised): 24 s (32 k-points, 8 steps) and 24 s (196 k-points, 2 steps) on 16 vCPUs (AMD EPYC).", "PBEsol+U single point with band energies, 2 runs (28 atoms, 196 k-points, spin-polarised): 39 s (bands at 51 k-points) and 39 s (bands at 40 k-points) on 16 vCPUs (AMD EPYC).", "PBEsol+U DFPT permittivity and Born charges with their ground state (28 atoms, 64 k-points, 128-point k-mesh for the field's response in a reduced basis, spin-polarised): 8.8 min on 16 vCPUs (AMD EPYC).", "phono3py and FourPhonon, phonon Boltzmann transport with three-phonon scattering and randomly sampled four-phonon processes, after a fit of force constants to given forces (14 atoms, 729 three-phonon q-points): 7.8 min on 16 vCPUs (Intel Xeon).", "Together these used 69 vCPU-hours."]}}